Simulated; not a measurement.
{"formula": "Sm2Mn3Sb4S12", "space_group": "P-1", "property": "the gap and the moments in HISS, a hybrid with two range separations", "method": {"name": "a middle-range hybrid, starting from the crystal as relaxed in r²SCAN", "program": "dft", "run_in": "HISS", "in_general": "HISS has exact exchange only at middle range (Lucero et al., 2012). Spin–orbit coupling and zero-point motion are left out. Allowing for those, in our tests it usually beat HSE06 in main-group semiconductors above 1.5 eV (tetrahedral ones mostly within 0.3), copper and silver halides, and wide-gap ionic crystals, though there it stays too narrow. Narrower gaps were too wide, and transition-metal oxides' by up to 3 eV. The DFT code gives the levels and the moments, and our own scripts find the band edges among them.", "caveats": ["The 4f electrons of Sm are held in the core, so these bands lack their levels, some of which may really lie inside a gap.", "The authors of HISS fitted its three parameters partly to the band gaps of a small set of solids, and this crystal may have been among them.", "Our PAW files hold the 4f electrons of Sm in the core, as those of a trivalent ion, so its 4f moments and levels are left out unless a method treats that shell by name."]}, "notes": ["The DFT code calculated the crystal as relaxed in r²SCAN, with no atom moved and in its magnetic order, in HISS, which has exact exchange only at middle range, on PBE: at most 36%, where two electrons are 0.8 Å apart, and none where they meet or are far apart.", "The 4f electrons of Sm are held in the core, so these bands lack their levels, some of which may really lie inside a gap."], "values": {"band_gap_by_HISS_in_eV": 1.98, "excess_of_the_least_direct_gap_over_the_band_gap_by_HISS_in_eV": 0.34}, "structure": {"cell": {"a": 3.877, "b": 10.202, "c": 12.133, "alpha": 93.6, "beta": 98.51, "gamma": 100.7}, "sites": [["Sm", "2i", 0.1135, 0.3455, 0.8622], ["Mn", "1a", 0, 0, 0], ["Mn", "2i", 0.2229, 0.9937, 0.3822], ["Sb", "2i", 0.2829, 0.7349, 0.8201], ["Sb", "2i", 0.493, 0.3351, 0.5523], ["S", "2i", 0.0832, 0.4712, 0.6526], ["S", "2i", 0.1373, 0.0857, 0.1964], ["S", "2i", 0.187, 0.862, 0.544], ["S", "2i", 0.2677, 0.443, 0.1018], ["S", "2i", 0.4174, 0.8187, 0.024], ["S", "2i", 0.478, 0.1967, 0.7123]], "relaxed_in": "r²SCAN", "starting_structure": "a measured one from the Crystallography Open Database"}, "notes_on_the_results": {"notes": ["Band gap (HISS): 1.98 eV, indirect. The least direct gap is 2.32 eV. That is in the zone of the magnetic cell, which is twice as large as the crystal's primitive cell and folds its bands. r²SCAN's own gap is 1.19 eV, and its least direct gap is 1.43 eV.", "Moments in HISS: Mn1 4.39 (4.24 before), Mn2 4.39 (4.23 before) μB, with a net moment of 0.00 μB per formula unit."]}, "run_times": {"this_calculation": ["HISS single point with band energies (42 atoms, 6 k-points, bands at 8 k-points, spin-polarised): 16 min on 32 vCPUs (AMD EPYC)."]}}